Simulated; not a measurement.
{"film": "amorphous In–Al–Zn oxide (In:Al:Zn = 3:1:2)", "defect": "one added H", "series": "Added H atoms in amorphous In–Al–Zn oxide (In:Al:Zn = 3:1:2), from site to site", "method": "Plane-wave PAW DFT in our DFT code, at the one k-point (¼, ¼, ¼) and at the film's own fixed lattice. r²SCAN found the structures, with the middle of a smooth cutoff at 330 eV in the searches and then at 540 eV. HSE06, DD-PBE0 and HISS are single points at those structures, at 510 eV. DD-PBE0 has 1/ε∞ = 0.274 of exact exchange, by the film's calculated ε∞, and HISS is a double range-separated hybrid. An even number of electrons was relaxed without spin, and then tested for a lower magnetic state in r²SCAN, but in the hybrids only at saddles with a narrow gap. \"HSE06, relaxed\" is no single point, but has each structure converged again in HSE06. At each charge DFT relaxed starting structures about the site, and for a full shell that stayed there a learned potential proposed more. The lowest form at the site was taken, which needn't be the lowest in the cell. Where hops were searched, it then settled, step by step, into any lower minimum that it reaches with its electrons kept, either over less than 0.2 eV or, if that minimum is no hop away, by a way no higher than its lowest hop. Values are for the settled form unless they say otherwise. H was searched throughout one sphere, of radius 3.5 Å about an O, so its forms lie at different places. At +1 it's a hydroxyl. At −1 it was searched as H⁻ on metal, and separately as a hydroxyl beside two electrons that metals trap within 4.2 Å of the H, and a level takes the lower of those in each method unless it says otherwise. That second search mostly began by drawing two metals together as the O between them made way, or by making room for a lone pair on any Sn, Sb or Ge. It had no learned potential, hops or settling, so how fast its form arises is unknown, and charge 0 wasn't started from it. A formation energy has the Fermi level at the conduction edge, counts O from ½O₂ and H from ½H₂ at rest, and has Kumagai and Oba's correction for a charge's images. A level (q/q′) is the Fermi level at which those charges tie. Levels are counted from the same method's conduction edge in the perfect cell, with its atoms at rest, so a negative one is in the gap and a positive one in the band. That edge is at Γ, from a 2×2×2 mesh. Electrons that spread over more than a quarter of the atoms are the band's, and give no value. Atoms' shares and charges, lengths and harmonic wavenumbers are r²SCAN's. A free energy adds the ideal gas and three modes for each atom that comes or goes, and no other change in the film's vibrations or edges. To see whether the glass itself had relaxed, each full shell's form was undone, with any missing O put back in the best of up to 25 holes. A form one hop away wasn't, and may include such a gain. It's the end of one of the lowest few hops, and others may end lower. A metal counts as bonded to O and to H within 2.65 and 2.45 Å for In, 2.35 and 2.2 Å for Al and 2.5 and 2.25 Å for Zn. A bond to O is broken or made if it passes that by 0.15 Å on both sides. Coordinates are in Å from the O, the vacant site, the H or the middle of two H.", "film's_making": "The film is modelled by 6 cubic and periodic cells of 154 atoms, with no surface and no hydrogen of their own. They're fully oxidised (In at +3, Al at +3, Zn at +2), so no cation dopes them, and they have no carriers. A learned potential cooled each from a melt, at 30 K/ps from 1,900 to 700 K, at no pressure. Its cations began mixed at random, and cells so small can't show whether they would separate. r²SCAN relaxed the cells to zero pressure, though a cube keeps a shear stress, mostly of 1 to 2 GPa, and aged them: it put a vacancy (neutral, and +2) or a proton at each O, or a hydride beside each metal atom, relaxed, undid that and relaxed again, and kept forms that were over 0.04 eV lower with no O–O or metal–metal bond. A wider search can still find lower ones. A sputtered or ALD film isn't made so, and its structure may differ.", "known_errors": "A random sample of defects was repeated, across some tens of amorphous oxides of In or Sn with various other cations. At the same structures, 34 r²SCAN levels differed in VASP by 0.03 eV, and 70 formation energies by 0.05 (root mean squares; 2 and 4% of the gap). From each method's conduction edge, 136 levels lay on average 0.53 eV higher in r²SCAN than in the RPA with G₀W₀'s edge, and 0.38 higher in HSE06 (20 and 14% of G₀W₀'s gap). DD-PBE0's and HISS's differed from the RPA's by 2 and 4% of it (root mean squares), though their gaps are 19 and 23% wider. None of those was a one-electron level, or that of a hydroxyl's own search. At 16 sites in ten oxides with other cations than In, Ga and Zn, about 50% more starts were added to r²SCAN's search for a hydroxyl at −1. Fourteen kept their energy within 0.05 eV. One came out 0.09 eV higher, and one 0.74 lower, which lowers its level by about a third of r²SCAN's gap. The following tests are of the same methods in amorphous In–Ga–Zn oxides. At 34 sites r²SCAN's search was repeated with twice the effort and another seed. Of their 60 forms, 49 kept their energy within 0.05 eV. Seven came out lower, by up to 0.4 eV (about 30% of r²SCAN's gap), and four higher, by up to 0.75. Forms in five compositions were relaxed again in cells eight times as large, in r²SCAN at the lower cutoff and with no new search. Some bare vacancies then gave their electrons to the band, and fell by 0.4 to 1.5 eV (30% of r²SCAN's gap or more), so the small cell can hold forms that a film wouldn't. They were all three neutral ones whose filled level lay within 0.3 eV of the conduction edge, three of 13 from there to 0.7, and seven of nine at +1 within 0.6, but none of 13 deeper forms. With electrons kept at the defect, 39 levels moved by 0.05 eV (root mean square; 4% of that gap), and 81 formation energies by 0.06, but 20 others, in which more than five atoms move over 0.5 Å, by 0.18 (15%). Those tests were made before the hydroxyl was searched at −1. With about twice the starts its energy stayed within 0.05 eV at 17 of 24 sites, fell at six, by up to 0.3 eV (about 25% of r²SCAN's gap), and rose at one, by 0.4. A site then also starts from the whole cell's other minima, which lowered about one in eight, by a median of 0.3 eV and up to 1.2. Others may be missed by as much. In cells eight times as large, 20 forms with two electrons trapped beside one H were relaxed again too. Five of the nine whose filled level lay over r²SCAN's conduction edge or within 0.3 eV of it gave them to the band, but none of 11 deeper ones. With their electrons kept, their levels moved by 0.05 eV (root mean square; 3% of r²SCAN's gap). With the hydroxyl, 13 r²SCAN levels differed in VASP by 0.02 eV (2% of the gap), and 11 lay on average 0.57 eV over the RPA's, HSE06's 0.36 over, DD-PBE0's 0.04 under and HISS's 0.06 over (19, 12, 1 and 2% of G₀W₀'s gap). The correction for images puts its whole charge at the H, which by a model of two point charges lowers its level by about 0.02 eV.", "lab_check": "Nothing that this method gives for defects in this film has been checked against measurements. Against six measured amorphous oxides with Sn or Mg, HSE06's gaps were on average 31% too narrow, and HISS's and DD-PBE0's 12 and 15% off (root mean squares). What follows is of the same method in oxides of In, Ga and Zn alone. We found no measured thermodynamic level or formation energy of this defect in an amorphous film, so those and their trends with composition are unchecked. r²SCAN and HSE06 make H a shallow donor in crystalline ZnO, In₂O₃ and β-Ga₂O₃, as H or muonium is observed to be, while DD-PBE0 and HISS put its (+1/−1) level 0.3 eV under β-Ga₂O₃'s conduction edge. In dense amorphous InGaZnO₄ each method makes the lowest H⁺ stabler than the lowest H⁻ up to the conduction edge, in all eight cells, and in HSE06 no neutral atom was stable at any of 58 sites, as measured carriers and muons imply. A hydroxyl beside two trapped electrons, which was searched after that check, is stabler than the cell's lowest H⁺ at the edge in one of them in DD-PBE0 and HISS, and in none in r²SCAN or HSE06. With no bar set, H⁻'s filled level there (at the 50 or so sites where it stood out from the valence band) was on average 27% shallower in HSE06 than a measured state that grows with H but may be OH's, and 3 to 6% deeper in HISS and DD-PBE0. Five of hydrogen's harmonic wavenumbers in crystalline ZnO and In₂O₃ were 5.3% from measured ones in r²SCAN (root mean square, with the stretches' anharmonicity taken out), which just misses our bar of 5%. HSE06's gap of amorphous InGaZnO₄ is 21% under measured ones, and DD-PBE0's and HISS's are 8 to 9% over.", "cell": {"atoms": "In33 Al11 Zn22 O88", "side_Å": 12.46, "film's_density_g/cm³": 5.88}, "site": "cell 4, site 86, an O that was chosen at random, apart from its cell's others", "cell's_gap_eV": {"r²SCAN": 1.28, "HSE06": 2.36, "DD-PBE0": 3.29, "HISS": 3.26, "HSE06, relaxed": 2.42}, "calculated_static_permittivity_in_the_correction": 13.8, "charges": [{"charge": "+1", "starting_structures": "55, of which 7 went to another place or bonding", "hydrogen_is": "a hydroxyl", "hydrogen": [{"nearest_O_Å": 1.001, "next_O_Å": 1.64, "between_those_O_Å": 2.64, "nearest_O's_metals": "Al at 1.88 Å (5 O), In at 2.17 Å (6 O)", "Bader_charge_e": 0.63}], "from_the_chosen_site_Å": 2.78, "film's_change": {"furthest_move": "Al by 1.14 Å", "move_over_0.5_Å": "2 Al, 6 O, 2 Zn and 1 In", "bonds_broken": "1 In–O, 1 Al–O and 4 Zn–O", "bonds_made": "5 In–O, 2 Al–O and 2 Zn–O"}, "atoms_within_3.5_Å_xyz": "H 0.00 0.00 0.00; O 0.12 -0.07 0.99; O -0.29 -0.09 -1.62; Al 1.56 1.07 1.42; O 1.47 1.87 -0.26; In -0.24 -2.18 1.36; Al 1.26 -0.37 -2.44; Zn -1.36 -1.84 -1.57; O -2.20 -1.71 0.32; Zn -2.80 0.15 0.49; O 0.13 -2.88 -0.81; O 2.96 -0.09 1.12; Al 0.32 3.18 -0.27; In -1.50 1.29 -2.60; O 2.34 -1.61 -1.75; O -3.11 0.82 -1.32; Zn 2.73 -2.18 0.05; O -1.21 3.04 -1.24", "H's_wavenumbers_cm⁻¹": [2999, 1232, 1004], "formation_energy_eV": {"r²SCAN": -0.75, "HSE06": -0.46, "DD-PBE0": -0.04, "HISS": 0.08, "HSE06, relaxed": -0.41}, "of_which_the_images'_correction_in_r²SCAN_eV": 0.07}, {"charge": "0", "searched_without": "any start from the hydroxyl beside trapped electrons, which with one electron may be a form too, and the lowest", "starting_structures": "2, of which 1 gave electrons to the conduction band", "hydrogen_is": "H on metal", "hydrogen": [{"nearest_O_Å": 2.501, "its_metals": "Zn at 1.67 Å (3 O), Zn at 1.71 Å (3 O)", "Bader_charge_e": -0.24}], "from_the_chosen_site_Å": 3.26, "film's_change": {"furthest_move": "Zn by 0.79 Å", "move_over_0.5_Å": "1 Zn", "bonds_broken": "1 Zn–O", "bonds_made": "1 In–O"}, "formation_energy_eV": {"r²SCAN": 1.81, "HSE06": 2.37, "DD-PBE0": 2.43, "HISS": 2.66}}, {"charge": "−1", "searched_as": "H⁻ on metal", "starting_structures": "45, of which 4 went to another place or bonding and 4 gave electrons to the conduction band", "hydrogen_is": "H on metal", "hydrogen": [{"nearest_O_Å": 2.491, "its_metals": "Zn at 1.67 Å (3 O), Zn at 1.67 Å (3 O)", "Bader_charge_e": -0.41}], "from_the_chosen_site_Å": 3.25, "film's_change": {"furthest_move": "Zn by 0.82 Å", "move_over_0.5_Å": "1 Zn", "bonds_broken": "2 Zn–O", "bonds_made": "1 In–O"}, "atoms_within_3.5_Å_xyz": "H 0.00 0.00 0.00; Zn -1.12 -1.20 -0.31; Zn -0.71 0.78 1.30; O 1.84 -1.50 0.74; O -0.67 -0.97 2.30; O -1.67 -0.37 -2.05; O -2.08 1.76 0.39; O 0.15 1.83 -2.05; Al 1.69 1.92 -1.13; O 1.56 2.40 0.53; Al 1.04 -1.42 2.34; O 2.77 0.53 -1.32; O 1.13 -1.45 -2.53; Al 3.10 -0.41 0.13; O -0.65 -3.08 -0.61; In -2.10 1.81 -1.75; In -0.10 0.02 -3.34; O -3.13 -1.22 0.14; O -0.44 2.04 2.74", "H's_wavenumbers_cm⁻¹": [1387, 1280, 780], "highest_filled_Kohn–Sham_level_with_over_8%_on_H,_where_near_or_over_the_valence_edge_eV": {"r²SCAN": -0.83, "HSE06": -1.79, "DD-PBE0": -2.69, "HISS": -2.57, "HSE06, relaxed": -1.85}, "formation_energy_eV": {"r²SCAN": 0.87, "HSE06": 0.86, "DD-PBE0": 0.47, "HISS": 0.54, "HSE06, relaxed": 0.83}, "of_which_the_images'_correction_in_r²SCAN_eV": 0.12, "to_add_for_a_free_energy_eV": {"for its H, against 0.05 bar of H₂": {"100 °C": 0.33, "250 °C": 0.45}}}, {"charge": "−1", "searched_as": "a hydroxyl beside two trapped electrons", "starting_structures": "98, of which 60 gave electrons to the conduction band, 6 went to another place or bonding and 4 trapped their charge elsewhere in the film", "hydrogen_is": "a hydroxyl", "hydrogen": [{"nearest_O_Å": 0.981, "next_O_Å": 1.69, "between_those_O_Å": 2.63, "nearest_O's_metals": "Al at 1.77 Å (4 O), Al at 1.95 Å (5 O)", "Bader_charge_e": 0.6}], "trapped_electrons": {"of_the_highest_filled_level": "In with 3 O has 26% (and gains 0.76 e), Zn with 3 O has 15% (and gains 0.29 e)", "closest_of_those_metals": "In–Zn at 2.58 Å, against 3.19 in the perfect film"}, "from_the_chosen_site_Å": 3.49, "film's_change": {"furthest_move": "O by 1.61 Å", "move_over_0.5_Å": "3 O, 1 Zn and 1 In", "bonds_broken": "1 In–O and 2 Zn–O", "bonds_made": "1 Al–O and 1 Zn–O"}, "atoms_within_3.5_Å_xyz": "H 0.00 0.00 0.00; O 0.46 0.85 -0.19; O -1.11 -1.27 -0.08; Al -0.14 1.27 -1.80; Zn 1.57 -1.85 0.45; Al 0.34 2.17 1.24; In -1.47 -0.78 1.94; O -1.06 1.37 2.03; O 0.81 -1.30 2.27; O -1.85 1.41 -1.46; Zn -2.57 -0.33 -1.02; O -0.28 -0.22 -2.76; In 0.78 -1.92 -2.01; O 1.86 1.43 1.76; O -0.02 3.41 -0.03", "H's_wavenumbers_cm⁻¹": [3329, 1122, 823], "trapped_electrons'_Kohn–Sham_level_eV": {"r²SCAN": -0.15, "HSE06": -0.67, "DD-PBE0": -1.48, "HISS": -1.12, "HSE06, relaxed": -0.78}, "formation_energy_eV": {"r²SCAN": 0.81, "HSE06": 0.52, "DD-PBE0": 0.12, "HISS": 0.11, "HSE06, relaxed": 0.48}, "of_which_the_images'_correction_in_r²SCAN_eV": 0.12, "relaxed_at_+1,_in_r²SCAN_at_the_lower_cutoff": {"over_the_form_given_at_+1_eV": 1.4, "film's_furthest_atom_from_its_first_place_Å": 1.6}}], "level_(+1/−1)_from_the_conduction_edge_eV": {"r²SCAN": 0.78, "HSE06": 0.49, "DD-PBE0": 0.08, "HISS": 0.02, "HSE06, relaxed": 0.44}, "that_level_with_each_form_at_−1_eV": {"searched as H⁻ on metal": {"r²SCAN": 0.81, "HSE06": 0.66, "DD-PBE0": 0.25, "HISS": 0.23, "HSE06, relaxed": 0.62}, "searched as a hydroxyl beside two trapped electrons": {"r²SCAN": 0.78, "HSE06": 0.49, "DD-PBE0": 0.08, "HISS": 0.02, "HSE06, relaxed": 0.44}}, "stable_charge_at_the_conduction_edge,_before_any_hop": {"r²SCAN": "+1", "HSE06": "+1", "DD-PBE0": "+1", "HISS": "+1", "HSE06, relaxed": "+1"}, "those_methods_agree_on_it": true, "notes": ["At charge +1, the film doesn't go back once the defect is undone, but in r²SCAN stays 0.49 eV over where it began.", "At charge 0, in relaxed HSE06, the electrons lie in the conduction band, so there is no value.", "At charge 0, the program warns of gap_may_close in relaxed HSE06.", "At charge 0, relaxing in HSE06 led to another structure, with a move of 1.7 Å, so that has no value.", "In the second form at −1, in r²SCAN, the highest filled level lies over the conduction edge or within 0.3 eV of it, so in a larger cell the band may take its electrons.", "In the second form at −1, the film doesn't go back once the defect is undone, but in r²SCAN stays 0.85 eV over where it began."], "note_on_the_runs": "A run of rough relaxations has up to four, with the time of all and the steps of the longest.", "run_times": ["rough r²SCAN relaxations of a search, in our DFT code, 61 runs (154 to 155 atoms): 93 to 1,739 s each on 4 vCPUs (AMD EPYC, AMD EPYC 9755, Intel Xeon).", "relaxations with a learned potential, and not DFT, 2 runs (155 atoms): 6 s each on one shared H100.", "r²SCAN relaxation and single point, in our DFT code, 7 runs (154 to 155 atoms): 125 to 398 s each on 8 vCPUs (AMD EPYC, AMD EPYC 9755).", "single points in HSE06, DD-PBE0, HISS, with the search for lower states, in our DFT code, 5 runs (154 to 155 atoms): 35 to 233 s each on one H100.", "HSE06 relaxation and single point, in our DFT code, 5 runs (154 to 155 atoms): 19 to 68 s each on one H100.", "r²SCAN force constants by finite differences, in our DFT code, 3 runs (155 atoms): 289 to 322 s each on 8 vCPUs (AMD EPYC, Intel Xeon).", "the molecule H₂ in each method, in our DFT code (2 atoms): 158 s on 8 vCPUs (AMD EPYC).", "single points in r²SCAN, HSE06, DD-PBE0, HISS, with the search for lower states, in our DFT code (154 atoms): 97 s on one H100.", "single points in HSE06, with the search for lower states, in our DFT code (154 atoms): 32 s on one H100."]}